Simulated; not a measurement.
{"series": "Ions by the loss of OiPr from MMe3(OiPr), in the gas", "what_changes": "the central atom, M", "about": "These values are gathered from the members' own records, and the series may have further members that aren't given here. A pair of members is compared in the methods that have both. The methods disagree on it if two put it in opposite orders, each by more than any stated margin, and it's otherwise too close to tell if one is within that margin. Signs are counted likewise. A percentage is null where the mean size is within the margin. Agreement between methods doesn't show that they're right.", "quantities": [{"quantity": "the threshold at 0 K of dissociative attachment, with the electron on what is lost, in eV", "methods_and_checks": ["A threshold is the least energy that an electron has to bring for the parts at rest, with no barrier or resonance calculated, and a negative one means that the step gives out energy. Single points in PySCF, in a triple-zeta basis with diffuse functions (quadruple zeta for CCSD(T)), on ωB97X-D3(BJ) structures, with a shared spin–orbit shift and, unless the value is vertical, zero-point energy. A member may never have been made. Each ion has the lowest form that any start reached. Other isomers weren't searched for, and may lie lower. Thresholds of attachment aren't checked against measurements."], "members": [{"member": "e⁻ + SiMe3(OiPr) → SiMe3 + OiPr⁻", "ωB97M-V": 3.44, "PBE0-D3(BJ)": 3.19, "r²SCAN-D4": 3.11, "B2GP-PLYP-D3(BJ)": 3.34, "CCSD(T)": 3.37}, {"member": "e⁻ + GeMe3(OiPr) → GeMe3 + OiPr⁻", "ωB97M-V": 2.33, "PBE0-D3(BJ)": 2.24, "r²SCAN-D4": 2.15, "B2GP-PLYP-D3(BJ)": 2.37}, {"member": "e⁻ + SnMe3(OiPr) → SnMe3 + OiPr⁻", "ωB97M-V": 1.85, "PBE0-D3(BJ)": 1.76, "r²SCAN-D4": 1.67, "B2GP-PLYP-D3(BJ)": 1.86}], "agreement": {"margin": 0.05, "all methods": {"on_each_member's_sign": {"agree": 3, "disagree": 0}, "on_each_pair's_order": {"agree": 3, "disagree": 0}}, "PBE0-D3(BJ) against ωB97M-V": {"on_each_member's_sign": {"agree": 3, "disagree": 0}, "on_each_pair's_order": {"agree": 3, "disagree": 0}, "mean_difference": -0.143, "mean_absolute_difference_as_percent_of_the_mean_size": 5.6, "mean_absolute_difference_in_changes_between_members_as_percent_of_their_mean_size": 10.1}, "r²SCAN-D4 against ωB97M-V": {"on_each_member's_sign": {"agree": 3, "disagree": 0}, "on_each_pair's_order": {"agree": 3, "disagree": 0}, "mean_difference": -0.23, "mean_absolute_difference_as_percent_of_the_mean_size": 9.1, "mean_absolute_difference_in_changes_between_members_as_percent_of_their_mean_size": 9.4}, "B2GP-PLYP-D3(BJ) against ωB97M-V": {"on_each_member's_sign": {"agree": 3, "disagree": 0}, "on_each_pair's_order": {"agree": 3, "disagree": 0}, "mean_difference": -0.0167, "mean_absolute_difference_as_percent_of_the_mean_size": 2.0, "mean_absolute_difference_in_changes_between_members_as_percent_of_their_mean_size": 8.8}}}, {"quantity": "the threshold at 0 K of dissociative ionisation, in eV", "methods_and_checks": ["A threshold is the least energy that an electron has to bring for the parts at rest, with no barrier or resonance calculated, and a negative one means that the step gives out energy. Single points in PySCF, in a triple-zeta basis with diffuse functions (quadruple zeta for CCSD(T)), on ωB97X-D3(BJ) structures, with a shared spin–orbit shift and, unless the value is vertical, zero-point energy. A member may never have been made. Each ion has the lowest form that any start reached. Other isomers weren't searched for, and may lie lower. The check that follows covers only the members that are marked as within it. On 16 measured thresholds of dissociative ionisation (of halomethanes, three hydrides and three carbonyls), ωB97M-V is off by a mean of 0.25 eV (2.1%), which passes the limit of 3% that was set beforehand, as do its trends."], "members": [{"member": "e⁻ + SiMe3(OiPr) → SiMe3⁺ + OiPr + 2 e⁻", "ωB97M-V": 11.21, "PBE0-D3(BJ)": 11.06, "r²SCAN-D4": 11.08, "B2GP-PLYP-D3(BJ)": 11.28, "CCSD(T)": 11.46}, {"member": "e⁻ + GeMe3(OiPr) → GeMe3⁺ + OiPr + 2 e⁻", "ωB97M-V": 10.29, "PBE0-D3(BJ)": 10.13, "r²SCAN-D4": 10.18, "B2GP-PLYP-D3(BJ)": 10.4}, {"member": "e⁻ + SnMe3(OiPr) → SnMe3⁺ + OiPr + 2 e⁻", "ωB97M-V": 9.87, "PBE0-D3(BJ)": 9.68, "r²SCAN-D4": 9.74, "B2GP-PLYP-D3(BJ)": 9.93}], "agreement": {"margin": 0.05, "all methods": {"on_each_member's_sign": {"agree": 3, "disagree": 0}, "on_each_pair's_order": {"agree": 3, "disagree": 0}}, "PBE0-D3(BJ) against ωB97M-V": {"on_each_member's_sign": {"agree": 3, "disagree": 0}, "on_each_pair's_order": {"agree": 3, "disagree": 0}, "mean_difference": -0.167, "mean_absolute_difference_as_percent_of_the_mean_size": 1.6, "mean_absolute_difference_in_changes_between_members_as_percent_of_their_mean_size": 3.0}, "r²SCAN-D4 against ωB97M-V": {"on_each_member's_sign": {"agree": 3, "disagree": 0}, "on_each_pair's_order": {"agree": 3, "disagree": 0}, "mean_difference": -0.123, "mean_absolute_difference_as_percent_of_the_mean_size": 1.2, "mean_absolute_difference_in_changes_between_members_as_percent_of_their_mean_size": 1.5}, "B2GP-PLYP-D3(BJ) against ωB97M-V": {"on_each_member's_sign": {"agree": 3, "disagree": 0}, "on_each_pair's_order": {"agree": 3, "disagree": 0}, "mean_difference": 0.08, "mean_absolute_difference_as_percent_of_the_mean_size": 0.8, "mean_absolute_difference_in_changes_between_members_as_percent_of_their_mean_size": 3.7}}}, {"quantity": "the threshold at 0 K of dissociative attachment, with the electron on what remains, in eV", "methods_and_checks": ["A threshold is the least energy that an electron has to bring for the parts at rest, with no barrier or resonance calculated, and a negative one means that the step gives out energy. Single points in PySCF, in a triple-zeta basis with diffuse functions (quadruple zeta for CCSD(T)), on ωB97X-D3(BJ) structures, with a shared spin–orbit shift and, unless the value is vertical, zero-point energy. A member may never have been made. Each ion has the lowest form that any start reached. Other isomers weren't searched for, and may lie lower. Thresholds of attachment aren't checked against measurements."], "members": [{"member": "e⁻ + SiMe3(OiPr) → SiMe3⁻ + OiPr", "ωB97M-V": 4.24, "PBE0-D3(BJ)": 4.11, "r²SCAN-D4": 4.1, "B2GP-PLYP-D3(BJ)": 4.35, "CCSD(T)": 4.29}, {"member": "e⁻ + GeMe3(OiPr) → GeMe3⁻ + OiPr", "ωB97M-V": 2.83, "PBE0-D3(BJ)": 2.77, "r²SCAN-D4": 2.69, "B2GP-PLYP-D3(BJ)": 2.99}, {"member": "e⁻ + SnMe3(OiPr) → SnMe3⁻ + OiPr", "ωB97M-V": 2.01, "PBE0-D3(BJ)": 1.92, "r²SCAN-D4": 1.83, "B2GP-PLYP-D3(BJ)": 2.07}], "agreement": {"margin": 0.05, "all methods": {"on_each_member's_sign": {"agree": 3, "disagree": 0}, "on_each_pair's_order": {"agree": 3, "disagree": 0}}, "PBE0-D3(BJ) against ωB97M-V": {"on_each_member's_sign": {"agree": 3, "disagree": 0}, "on_each_pair's_order": {"agree": 3, "disagree": 0}, "mean_difference": -0.0933, "mean_absolute_difference_as_percent_of_the_mean_size": 3.1, "mean_absolute_difference_in_changes_between_members_as_percent_of_their_mean_size": 3.1}, "r²SCAN-D4 against ωB97M-V": {"on_each_member's_sign": {"agree": 3, "disagree": 0}, "on_each_pair's_order": {"agree": 3, "disagree": 0}, "mean_difference": -0.153, "mean_absolute_difference_as_percent_of_the_mean_size": 5.1, "mean_absolute_difference_in_changes_between_members_as_percent_of_their_mean_size": 1.8}, "B2GP-PLYP-D3(BJ) against ωB97M-V": {"on_each_member's_sign": {"agree": 3, "disagree": 0}, "on_each_pair's_order": {"agree": 3, "disagree": 0}, "mean_difference": 0.11, "mean_absolute_difference_as_percent_of_the_mean_size": 3.6, "mean_absolute_difference_in_changes_between_members_as_percent_of_their_mean_size": 4.5}}}]}